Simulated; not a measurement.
{"formula": "CsCuIrBr6", "space_group": "C2", "property": "relaxed structure and formation energy", "method": {"name": "r²SCAN+rVV10", "program": "dft"}, "notes": ["A learned potential took the relaxation's first steps, and DFT finished it. No distortion of lower symmetry was looked for, except any that an order of spins or orbitals brings, so the crystal may be unstable against one.", "The values with spin–orbit coupling rest on a further run, with no atom moved and the spins started along c. All the others leave it out.", "The hull is built from a list of measured and predicted phases of these elements, in the same method. Most of those were relaxed by a learned potential and then loosely by DFT, which in a few left the potential's cell as it was.", "In our tests the cohesive energies of 22 transition metals missed by 0.4 eV per atom on average, and a compound carries its elements' errors in proportion.", "A label such as Br1 counts that element's sites, in the structure's order.", "The formation energy is relative to bcc Cs, fcc Cu, fcc Ir and solid Br₂.", "Our list of phases has no other structure of this formula, so none was compared.", "r²SCAN binds monovalent Cu in halides too weakly against divalent Cu and the metal, by 0.3 to 0.5 eV for each Cu atom in our tests against measurement. So it makes the real CuCl, CuBr and CuI unstable, and halides with less Cu too stable.", "Without a U, the gap in r²SCAN+rVV10 of a compound with moments on an open d shell can be several times too narrow.", "r²SCAN+rVV10 can choose the wrong magnetic order, or give one to a crystal that really has none."], "caution": "Some of these results are doubtful; see the notes after them.", "values": {"formation_energy_eV_per_atom": -0.717, "energy_above_hull_meV_per_atom": 75, "cohesive_energy_eV_per_atom": 3.09, "band_gap_eV": 0.3, "gap_is_direct": false, "least_direct_gap_eV": 0.31, "density_g_per_cm3": 4.8, "volume_Å3_per_atom": 33.4, "magnetic_order": "ferromagnetic", "kind_of_order_is_decided_in_this_method": false, "net_moment_μB_per_formula_unit": 1.0, "formation_energy_with_spin_orbit_eV_per_atom": -0.717, "band_gap_with_spin_orbit_eV": 0.2, "dimensions_of_bonding": 3, "is_polar": true, "nearest_neighbours_Å": {"Cu–Br": 2.44, "Ir–Br": 2.47, "Cs–Br": 3.54}, "neighbours": {"Cs": "6 Br (2 at 3.54, 2 at 3.55 and 2 at 3.57 Å)", "Cu": "6 Br (2 at 2.44, 2 at 2.63 and 2 at 2.67 Å) [CuBr₆ octahedron, angles 79 to 98°]", "Ir": "6 Br (2 at 2.47, 2 at 2.49 and 2 at 2.50 Å) [IrBr₆ octahedron, angles 85 to 94°]", "Br1": "1 Ir at 2.47 Å, 1 Cu at 2.67 Å (Ir–Br–Cu 97°) and 1 Cs at 3.54 Å", "Br2": "1 Cu at 2.44 Å, 1 Ir at 2.49 Å (Cu–Br–Ir 98°) and 1 Cs at 3.55 Å", "Br3": "1 Ir at 2.50 Å, 1 Cu at 2.63 Å (Ir–Br–Cu 93°) and 1 Cs at 3.57 Å"}, "shortest_distances_of_other_pairs_Å": {"Cu–Ir": 3.71}, "lowest_mixture_of_other_formulas": [{"formula": "CsCuBr3", "space_group": "I4/mmm", "share_of_atoms": 0.556, "formation_energy_eV_per_atom": -1.117, "structure_is_by_analogy": true}, {"formula": "IrBr3", "space_group": "C2/m", "share_of_atoms": 0.444, "formation_energy_eV_per_atom": -0.386, "structure_is_from": "the Materials Project"}], "energy_above_that_mixture_meV_per_atom": 75}, "structure": {"cell": {"a": 6.448, "b": 11.401, "c": 8.178, "beta": 90.3}, "sites": [["Cs", "2a", 0, 0, 0], ["Cu", "2b", 0, 0.6589, 0.5], ["Ir", "2b", 0, 0.3207, 0.5], ["Br", "4c", 0.1479, 0.4778, 0.3292], ["Br", "4c", 0.1828, 0.168, 0.3369], ["Br", "4c", 0.1933, 0.8105, 0.3124]], "relaxed_in": "r²SCAN+rVV10", "before_relaxation": {"source": "a calculated one from the Alexandria database", "space_group": "P312", "cell": {"a": 6.704, "c": 8.264}, "sites": [["Cs", "1a", 0, 0, 0], ["Cu", "1d", "1/3", "2/3", 0.5], ["Ir", "1f", "2/3", "1/3", 0.5], ["Br", "6l", 0.371, 0.0139, 0.3284]]}}, "notes_on_the_results": {"notes": ["The crystal's relaxation began in space group P312 with 9 atoms in the primitive cell, and didn't keep that symmetry.", "Through its 6 Br, Cu shares edges with 3 Ir. Through its 6 Br, Ir shares edges with 3 Cu. That count leaves out Cs.", "The magnetic order is undecided, since the lowest states are too close to rank with confidence.", "The starting structure's symmetry leaves electrons in a partly filled degenerate level, so strains that split it were tried too, and led to this state.", "The band gap is indirect, from a point near k = (0.49, 0, 0.43) to a point near k = (0.38, 0, 0.41). At their nearest, the two edges' k-points lie 0.11 Å⁻¹ apart. Both edges of the gap belong to the minority spin. The least direct gap within one spin lies at a point near k = (0.44, 0, 0.4). Here k is in the reciprocal axes of the conventional cell.", "Spin–orbit coupling changes the gap by at most a third, and on average narrows the direct gaps by under a third of the least one, so the bands are taken not to be inverted by it."], "on_the_method": {"known_error": "On compounds with a large volume per atom in our tests, it missed measured formation enthalpies by 0.06 eV per atom and volumes by 1.7% on average. Its competing phases and elements may have used any of our builds. Put on one zero, their energies agreed within 0.13 meV per atom in nine of ten, but about one magnetic run in fifty ended in another state."}}, "run_times": {"relaxation_and_ground_state": ["The learned potential PET-MAD, first guess at the structure, which DFT may not use (9 atoms): 11 s on 4 vCPUs (Intel Xeon).", "r²SCAN+rVV10 single point, 8 runs (9 atoms): from 18 s (100 k-points, light settings) to 36 s (60 k-points, spin-polarised, light settings) on 4 vCPUs (Intel Xeon), summing to 3.3 min.", "r²SCAN+rVV10 single point, 22 runs (spin-polarised): from 7 s (9 atoms, 72 k-points, light settings) to 73 s (18 atoms, 192 k-points) on 16 vCPUs, summing to 8.1 min.", "r²SCAN+rVV10 relaxation, 3 runs (spin-polarised): from 24 s (9 atoms, 150 k-points, 5 steps) to 64 s (9 atoms, 144 k-points, 8 steps) on 16 vCPUs (Intel Xeon), summing to 2.5 min.", "r²SCAN+rVV10 single point with band energies, 3 runs (9 atoms, spin-polarised): from 12 s (45 k-points, bands at 21 k-points) to 54 s (144 k-points, bands at 152 k-points) on 16 vCPUs (Intel Xeon), summing to 1.8 min.", "r²SCAN+rVV10+SOC single point with band energies, 2 runs (9 atoms, 45 k-points): 31 s (bands at 21 k-points) and 55 s (with a search for the band edges over many further k-points) on 16 vCPUs (Intel Xeon).", "Together these used 3.9 vCPU-hours."]}}